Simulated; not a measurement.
{"formula": "Y3Mg3CuAuGa", "space_group": "P-6", "property": "relaxed structure and formation energy", "method": {"name": "r²SCAN", "program": "our DFT code", "known_error": "On alloys and other crystals with few anions or none in our tests, it missed measured formation enthalpies by 0.05 eV per atom and volumes by 1.5% on average. Its competing phases and elements may have used any of our builds. Put on one zero, their energies agreed within 0.13 meV per atom in nine of ten, but about one magnetic run in fifty ended in another state."}, "notes": ["A learned potential took the relaxation's first steps, and DFT finished it. No distortion of lower symmetry was looked for, except any that an order of spins or orbitals brings, so the crystal may be unstable against one.", "The values with spin–orbit coupling rest on a further run, with no atom moved. All the others leave it out. In our tests on six compounds, our DFT code and VASP differed by 0.01 eV per atom on average in the coupling's effect on the formation energy.", "The hull is built from a list of measured and predicted phases of these elements, in the same method. Most of those were relaxed by a learned potential and then loosely by DFT, which in a few left the potential's cell as it was.", "In our tests the cohesive energies of 22 transition metals missed by 0.4 eV per atom on average, and a compound carries its elements' errors in proportion.", "The states at the Fermi level are averaged over about 0.1 eV.", "Our list of phases has no other structure of this formula, so none was compared."], "values": {"formation_energy_eV_per_atom": -0.513, "energy_above_hull_meV_per_atom": 13, "cohesive_energy_eV_per_atom": 3.58, "band_gap_eV": 0.0, "states_at_fermi_level_per_eV_per_atom": 0.61, "unenhanced_sommerfeld_coefficient_mJ_per_K2_per_mol_of_atoms": 1.43, "density_g_per_cm3": 5.56, "volume_Å3_per_atom": 22.23, "magnetic_order": "none", "formation_energy_with_spin_orbit_eV_per_atom": -0.525, "band_gap_with_spin_orbit_eV": 0.0, "states_at_fermi_level_with_spin_orbit_per_eV_per_atom": 0.62, "dimensions_of_bonding": 3, "is_polar": false, "nearest_neighbours_Å": {"Mg–Cu": 2.71, "Mg–Ga": 2.94, "Mg–Au": 2.96, "Y–Au": 3.01}, "neighbours": {"Y": "2 Au at 3.01 Å, 2 Ga at 3.07 Å, 1 Cu at 3.13 Å and 6 Mg (2 at 3.31, 2 at 3.37 and 2 at 3.38 Å)", "Mg": "2 Cu at 2.71 Å, 1 Ga at 2.94 Å, 1 Au at 2.96 Å, 2 Mg at 3.18 Å and 6 Y (2 at 3.31, 2 at 3.37 and 2 at 3.38 Å)", "Cu": "6 Mg at 2.71 Å and 3 Y at 3.13 Å", "Au": "3 Mg at 2.96 Å and 6 Y at 3.01 Å", "Ga": "3 Mg at 2.94 Å and 6 Y at 3.07 Å"}, "shortest_distances_of_other_pairs_Å": {"Y–Y": 3.92, "Cu–Cu": 3.98, "Au–Au": 3.98, "Ga–Ga": 3.98}, "lowest_mixture_of_other_formulas": [{"formula": "Y3Mg3CuAu2", "space_group": "P-62m", "share_of_atoms": 0.5, "formation_energy_eV_per_atom": -0.569, "structure_is_from": "OQMD"}, {"formula": "Y3Mg3CuGa2", "space_group": "P-62m", "share_of_atoms": 0.5, "formation_energy_eV_per_atom": -0.483, "structure_is_from": "OQMD"}], "energy_above_that_mixture_meV_per_atom": 13}, "structure": {"cell": {"a": 7.614, "c": 3.985}, "sites": [["Y", "3j", 0.0059, 0.4142, 0], ["Mg", "3k", -0.0018, 0.758, 0.5], ["Cu", "1a", 0, 0, 0], ["Au", "1d", "1/3", "2/3", 0.5], ["Ga", "1f", "2/3", "1/3", 0.5]], "relaxed_in": "r²SCAN", "before_relaxation": {"source": "a calculated one from the Open Quantum Materials Database", "space_group": "P-6", "cell": {"a": 7.551, "c": 4.073}, "sites": [["Y", "3j", 0.0016, 0.4106, 0], ["Mg", "3k", 0, 0.7584, 0.5], ["Cu", "1a", 0, 0, 0], ["Au", "1d", "1/3", "2/3", 0.5], ["Ga", "1f", "2/3", "1/3", 0.5]]}}, "notes_on_the_results": {"notes": ["The formation energy is relative to hcp Y (ferromagnetic in r²SCAN, unlike the real metal; the moments lower that metal by about 40 meV per Y atom), hcp Mg, fcc Cu, fcc Au and α-Ga.", "No lower state came from starting with parallel or opposed spins. The first, coarse run had moments, which died in the relaxation."]}, "run_times": {"relaxation_and_ground_state": ["The learned potential PET-MAD, first guess at the structure, which DFT may not use (9 atoms): 11 s on 4 vCPUs (AMD EPYC).", "Our DFT code, r²SCAN single point, 9 runs (9 atoms): from 10 s (225 k-points, light settings) to 24 s (588 k-points) on 4 vCPUs (AMD EPYC), summing to 2.6 min.", "Our DFT code, r²SCAN single point, 5 runs (spin-polarised, light settings): from 10 s (18 atoms, 5×5×5 k-mesh) to 45 s (18 atoms, 180 k-points) on 16 vCPUs (AMD EPYC), summing to 2.4 min.", "Our DFT code, r²SCAN relaxation, 3 runs (9 atoms): from 21 s (225 k-points, spin-polarised, 6 steps) to 28 s (588 k-points, 9 steps) on 16 vCPUs (AMD EPYC), summing to 72 s.", "Our DFT code, r²SCAN single point with band energies (9 atoms, 250 k-points, bands at 152 k-points): 13 s on 16 vCPUs (AMD EPYC).", "Our DFT code, r²SCAN single point with density of states (9 atoms, 128 k-points, 1,024-point k-mesh for the density of states): 11 s on 16 vCPUs (AMD EPYC).", "Our DFT code, r²SCAN+SOC single point with density of states (9 atoms, 128 k-points, 1,024-point k-mesh for the density of states): 30 s on 16 vCPUs (AMD EPYC).", "Together these used 83 vCPU-minutes."]}}